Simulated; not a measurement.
{"formula": "BiGa2O2(AsO4)", "space_group": "C2/c", "property": "Seebeck coefficient against doping and temperature", "of": {"carriers": "electrons"}, "method": {"name": "Boltzmann equation at a constant relaxation time, on r²SCAN's bands with spin–orbit coupling", "program": "The DFT code and BoltzTraP2 26.3.1", "known_error": "In our only tests with gaps over 1 eV in r²SCAN, on three oxides and TiCoSb, whose gaps reach 2.2 eV, it fell short of all 14 measured coefficients, typically by a third."}, "notes": ["BoltzTraP2 interpolated the bands from 191 k-points that symmetry leaves distinct, and misses further points near the edges by about 1 meV.", "Each mass is that of one parabolic band with as many electrons and the same conductivity or Seebeck coefficient.", "The values without an axis are for grains of all orientations side by side. In so low a symmetry the axes are the conductivity's principal ones, which are found anew at each doping and temperature.", "While one sign of carrier conducts, the coefficient depends on how the relaxation time changes with energy, and not on its length. The second set of values has scattering in proportion to the density of states, which in doped crystals missed measurements by more, nearly always falling short, and sometimes had the wrong sign.", "The highest power factor is sought among the dopings of 10¹⁷ to 10²¹ per cm³ that give the coefficient the carriers' own sign, and leave the Fermi level within 0.5 eV of the gap.", "Doping only moves the Fermi level in the static crystal's bands, which is crude at 10²¹ per cm³. Phonon drag and polarons are left out, and whether the crystal can be so doped or so heated isn't calculated.", "The remaining notes are on the crystal's structure and ground state.", "With spin–orbit coupling a gap in r²SCAN is usually too narrow, so it needn't be nearer the real one than the gap without."], "values": {"net_doping_per_cm3": [1e+18, 1e+19, 1e+20, 1e+21], "seebeck_coefficient_microvolt_per_K": {"300 K": [-431, -239, -84, -19], "600 K": [-523, -327, -147, -36], "900 K": [-577, -380, -192, -52]}, "seebeck_coefficient_with_scattering_by_density_of_states_microvolt_per_K": {"300 K": [-379, -192, -52, 5], "600 K": [-469, -274, -101, 5], "900 K": [-520, -323, -138, -2]}, "seebeck_coefficient_by_axis_microvolt_per_K": {"best conducting": {"300 K": [-431, -239, -84, -22], "600 K": [-524, -327, -148, -45], "900 K": [-579, -382, -195, -66]}, "second": {"300 K": [-431, -238, -83, -13], "600 K": [-522, -326, -146, -23], "900 K": [-574, -377, -188, -33]}, "third": {"300 K": [-431, -239, -84, -19], "600 K": [-523, -327, -147, -36], "900 K": [-577, -380, -192, -51]}}, "conductivity_over_relaxation_time_1e18_per_ohm_m_s": {"300 K": [0.046, 0.45, 4.3, 29], "600 K": [0.043, 0.43, 4.1, 28], "900 K": [0.04, 0.4, 3.8, 26]}, "conductivity_over_relaxation_time_by_axis_1e18_per_ohm_m_s": {"best conducting": {"300 K": [0.058, 0.58, 5.5, 39], "600 K": [0.055, 0.55, 5.2, 38], "900 K": [0.052, 0.51, 4.9, 37]}, "second": {"300 K": [0.049, 0.48, 4.5, 29], "600 K": [0.046, 0.45, 4.3, 27], "900 K": [0.042, 0.42, 4.0, 24]}, "third": {"300 K": [0.03, 0.3, 2.8, 19], "600 K": [0.028, 0.28, 2.7, 18], "900 K": [0.026, 0.26, 2.5, 17]}}, "fermi_level_above_the_conduction_band_bottom_eV": {"300 K": [-0.06, 0.0, 0.12, 0.47], "600 K": [-0.19, -0.06, 0.1, 0.46], "900 K": [-0.33, -0.15, 0.06, 0.44]}, "conductivity_mass_in_electron_masses": {"300 K": [0.62, 0.62, 0.66, 0.97], "600 K": [0.66, 0.66, 0.69, 1.0], "900 K": [0.7, 0.71, 0.74, 1.1]}, "seebeck_mass_in_electron_masses": {"300 K": [0.62, 0.62, 0.63, 0.62], "600 K": [0.63, 0.63, 0.64, 0.6], "900 K": [0.64, 0.64, 0.64, 0.59]}, "highest_power_factor_over_relaxation_time_1e10_W_per_m_K2_s": {"300 K": 3.3, "600 K": 8.8, "900 K": 15}, "doping_at_that_power_factor_per_cm3": {"300 K": 4e+19, "600 K": 1e+20, "900 K": 2e+20}, "seebeck_coefficient_at_that_power_factor_microvolt_per_K": {"300 K": -132, "600 K": -137, "900 K": -148}, "gap_of_these_bands_eV": 2.46}, "structure": {"cell": {"a": 10.333, "b": 9.871, "c": 5.638, "beta": 103.35}, "sites": [["Bi", "4e", 0, 0.1662, 0.25], ["Ga", "8f", 0.2225, 0.1014, 0.7994], ["As", "4e", 0, 0.6431, 0.25], ["O", "8f", 0.1095, 0.2414, 0.6458], ["O", "8f", 0.1116, 0.3281, 0.1025], ["O", "8f", 0.1661, 0.0193, 0.0472]], "relaxed_in": "r²SCAN", "starting_structure": "a calculated one from the Alexandria database"}, "ground_state": {"method": "r²SCAN", "program": "dft", "energy_above_hull_meV_per_atom": 70, "magnetic_order": "none"}, "notes_on_the_results": {"notes": ["The bands have a gap of 2.46 eV, against a gap of 2.68 eV without spin–orbit coupling.", "Within 0.3 eV of their bottom, the conduction bands have minima at the zone-boundary point k = (1, 0, 0) (one valley). Here k is in the reciprocal axes of the conventional cell. Valleys with a barrier of under 15 meV between them count as one.", "The remaining notes are on the crystal's structure and ground state.", "Without spin–orbit coupling, a wide gap in r²SCAN of an oxide of Bi is typically within about 10% of the measured edge of absorption."]}, "run_times": {"this_property": ["r²SCAN+SOC single point with band energies, 3 runs (20 atoms, 36 k-points): from 17 s (bands at 47 k-points) to 39 s (bands at 130 k-points) on 16 vCPUs, summing to 89 s.", "BoltzTraP2, band interpolation and Boltzmann transport (20 atoms, 8 bands, 191 irreducible k-points): 4 s on 4 vCPUs (AMD EPYC).", "BoltzTraP2, band interpolation and search for valleys (20 atoms, 8 bands, 191 irreducible k-points): 3 s on 4 vCPUs (AMD EPYC).", "Together these used 24 vCPU-minutes."]}}